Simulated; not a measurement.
{"formula": "Ba2Cu3O4Cl2", "space_group": "I4/mmm", "property": "the elastic constants, and the bulk, shear and Young's moduli, in HSE06", "method": {"name": "small strains in HSE06, starting from the crystal as relaxed in HSE06", "program": "dft", "run_in": "HSE06", "as_run": ["The DFT code strained the relaxed crystal in HSE06. Its stresses aren't corrected for its coarse k-mesh, since we make no such correction for a magnetic insulator."], "by_quantity": ["bulk modulus: HSE06, Hill's mean"], "in_general": "The crystal is relaxed in HSE06, with D3 dispersion if its ground state is in HSE06+D3 or has layers, chains or molecules, and strained slightly along each independent direction, in its magnetic order. Each cell's atoms are relaxed on a coarse k-mesh, and r²SCAN's change of stress on a fine one corrects for that, except in magnetic, correlated or nearly gapless insulators. The moduli are Hill's means at 0 K. The DFT code relaxes the crystal and each strained cell's atoms, and gives the stresses. Our own scripts combine them and fit the constants."}, "notes": ["The DFT code strained the relaxed crystal in HSE06. Its stresses aren't corrected for its coarse k-mesh, since we make no such correction for a magnetic insulator."], "caution": "Some of these results are doubtful; see the notes after them.", "values": {"bulk_modulus_in_HSE06_in_GPa": 56, "shear_modulus_in_HSE06_in_GPa": 28, "Young's_modulus_in_HSE06_in_GPa": 72}, "structure": {"cell": {"a": 5.508, "c": 14.169}, "sites": [["Ba", "4e", 0, 0, 0.3636], ["Cu", "2a", 0, 0, 0], ["Cu", "4c", 0, 0.5, 0], ["O", "8h", 0.248, 0.248, 0], ["Cl", "4d", 0, 0.5, 0.25]], "relaxed_in": "HSE06", "starting_structure": "a measured one from the Crystallography Open Database"}, "notes_on_the_results": {"notes": ["Elastic constants in GPa (atoms relaxed under strains of about 1%, x along a and y in the plane of a and b, averaged over magnetic domains): C₁₁ = 189, C₁₂ = 66.7, C₁₃ = 26.9, C₃₃ = 39.5, C₄₄ = 16.2, C₆₆ = 34.9.", "A polycrystal, by Hill's mean: bulk modulus 55.7 GPa, shear modulus 28.1 GPa, Young's modulus 72.1 GPa, Poisson's ratio 0.28. The crystal is so anisotropic that the mean is only a rough guide, since Reuss's and Voigt's bounds put the bulk modulus between 38.1 and 73.2 GPa and the shear modulus between 22.9 and 33.3 GPa."]}, "run_times": {"this_calculation": ["HSE06 relaxation in a fixed cell for the elastic constants, 7 runs (11 atoms, 75 k-points, spin-polarised): from 46 s (3 steps) to 8.5 min (4 steps) on 16 vCPUs, summing to 20 min."]}}